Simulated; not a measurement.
{"formula": "La2AuGa3Al4", "space_group": "P-4m2", "property": "plasma frequency and Fermi velocity", "method": {"name": "r²SCAN", "program": "The DFT code and BoltzTraP2 26.3.1", "known_error": "In our tests on 28 metals, its plasma frequencies missed the measured ones by 13% in the median and were mostly too high, most of all in the magnets Fe and FeSn, at 1.7 and 2.6 times the measured."}, "notes": ["BoltzTraP2 interpolated the bands from 654 irreducible k-points. The sums over the Fermi surface are at 300 K, without spin–orbit coupling. The plasma frequency is Drude's, unscreened. All electrons are taken to have one mean free path λ, which isn't calculated. Correlations that make electrons heavier are left out."], "structure": {"cell": {"a": 4.372, "c": 10.693}, "sites": [["La", "2g", 0, 0.5, 0.2479], ["Au", "1a", 0, 0, 0], ["Ga", "1b", 0.5, 0.5, 0], ["Ga", "2g", 0, 0.5, 0.6363], ["Al", "1c", 0.5, 0.5, 0.5], ["Al", "1d", 0, 0, 0.5], ["Al", "2g", 0, 0.5, 0.8725]], "relaxed_in": "r²SCAN", "starting_structure": "a calculated one from the Alexandria database"}, "values": {"plasma_frequency_eV": 2.82, "rms_fermi_velocity_1e5_m_per_s": 5.02, "resistivity_times_mean_free_path_1e-16_ohm_m2": 37.3, "lowest_plasma_frequency_eV": 1.61, "highest_plasma_frequency_eV": 3.26, "resistivity_times_mean_free_path_along_best_axis_1e-16_ohm_m2": 29.2, "resistivity_times_mean_free_path_along_worst_axis_1e-16_ohm_m2": 84.1}, "ground_state": {"method": "r²SCAN", "program": "dft", "energy_above_hull_meV_per_atom": 41, "magnetic_order": "none"}, "notes_on_the_results": {"notes": ["The plasma frequency is 3.26 eV in the ab plane and 1.61 along c, with a root mean square of 2.82. On their own k-mesh, these sums have 0.25 states per eV and atom at the Fermi level.", "The resistivity times λ is 29.2 × 10⁻¹⁶ Ω m² in the ab plane and 84.1 along c, with a harmonic mean of 37.3."]}, "run_times": {"this_property": ["r²SCAN single point with band energies (10 atoms, 256 k-points, bands at 50 k-points): 22 s on 4 vCPUs (AMD EPYC).", "r²SCAN single point with band energies, 6 runs (10 atoms, 256 k-points): from 15 s (bands at 105 k-points) to 29 s (bands at 654 k-points) on 16 vCPUs (AMD EPYC), summing to 2.1 min.", "BoltzTraP2, band interpolation and Boltzmann transport, 4 runs (10 atoms): from 2 s (4 bands, 50 irreducible k-points) to 7 s (6 bands, 654 irreducible k-points) on 4 vCPUs (AMD EPYC), summing to 16 s.", "Together these used 36 vCPU-minutes."]}}